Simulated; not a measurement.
{"formula": "CaAl2Si2O7(OH)2·H2O", "space_group": "Cmcm", "property": "relaxed structure and ground state", "method": {"name": "PBE", "program": "dft", "in_general": "The crystal is relaxed with density functional theory in a plane-wave PAW code, using PBE, a GGA functional, with spin. DFT starts from a learned potential's guess (PET-MAD or PET-OMat) where that lies near the starting structure, and from the starting structure too where the guess goes far. A few collinear magnetic orders are tried wherever a moment survives, and the relaxation keeps the starting symmetry unless such an order lowers it. All this is at 0 K, for perfectly ordered crystals, without zero-point energy, spin–orbit coupling, a Hubbard U or long-range dispersion forces."}, "values": {"volume_Å3_per_atom": 9.18, "density_g_per_cm3": 2.99, "formation_energy_eV_per_atom": -2.343, "band_gap_eV": 5.13, "least_direct_gap_eV": 5.13, "magnetic_order": "none"}, "structure": {"cell": {"a": 5.898, "b": 8.928, "c": 13.246}, "sites": [["Ca", "4c", 0, 0.1638, 0.25], ["Al", "8d", 0.25, 0.25, 0], ["H", "8f", 0, 0.036, 0.5635], ["H", "8f", 0, 0.1622, 0.688], ["Si", "8f", 0, 0.4822, 0.6325], ["O", "4c", 0, 0.4505, 0.25], ["O", "4c", 0, 0.8982, 0.25], ["O", "8f", 0, 0.1439, 0.5525], ["O", "8f", 0, 0.36, 0.0656], ["O", "16h", 0.2293, 0.3823, 0.6151]], "relaxed_in": "PBE", "starting_structure": "a measured one from the Crystallography Open Database", "before_relaxation": {"space_group": "Cmcm", "cell": {"a": 5.85, "b": 8.79, "c": 13.122}, "sites": [["Ca", "4c", 0, 0.1667, 0.25], ["Al", "8d", 0.25, 0.25, 0], ["H", "8f", 0, 0.0383, 0.561], ["H", "8f", 0, 0.1623, 0.6886], ["Si", "8f", 0, 0.4807, 0.6328], ["O", "4c", 0, 0.4504, 0.25], ["O", "4c", 0, 0.8899, 0.25], ["O", "8f", 0, 0.1382, 0.5477], ["O", "8f", 0, 0.3629, 0.0648], ["O", "16h", 0.2273, 0.3785, 0.617]]}}, "measured": ["Measured at 295 K: a = 5.850 Å, b = 8.790 Å and c = 13.122 Å (Kolesov et al., European Journal of Mineralogy, 2007; COD 9010839). The relaxed volume is 3.4% larger. In the measured cell, the relaxed fractional coordinates put every atom within 0.08 Å of its measured place."], "notes_on_the_results": {"notes": ["Relaxed CaAl₂Si₂O₇(OH)₂·H₂O: space group Cmcm, 38 atoms in the primitive cell, 9.18 Å³ per atom, 2.99 g/cm³", "Neighbours: Ca has 8 O (6 at 2.37 to 2.56 and 2 at 3.01 Å) [2 more O at 3.51 Å]. Al has 6 O (2 at 1.89, 2 at 1.93 and 2 at 1.97 Å) [AlO₆ octahedron, angles 80 to 100°]. H1 has 1 O at 0.97 Å, and faces 2 O at 2.21 Å (O–H···O 131°). H2 has 1 O at 0.98 Å, and faces 1 O at 1.80 Å (O–H···O 141°). Si has 4 O (2 at 1.64, 1 at 1.66 and 1 at 1.67 Å) [SiO₄ tetrahedron, angles 101 to 113°]. O1 has 2 Si at 1.67 Å (138° apart) and 1 Ca at 2.56 Å. O2 has 2 H at 0.98 Å (113° apart) and 1 Ca at 2.37 Å. O3 has 1 H at 0.97 Å and 2 Al at 1.89 Å (Al–O–Al 103°). O4 has 1 Si at 1.66 Å, 2 Al at 1.97 Å and 1 Ca at 3.01 Å. O5 has 1 Si at 1.64 Å, 1 Al at 1.93 Å (Si–O–Al 120°) and 1 Ca at 2.43 Å. The shortest Al–Al distance is 2.95 Å, Al–Si 3.09 Å, Si–Si 3.11 Å, Ca–Si 3.52 Å and Ca–Al 3.71 Å.", "Formation energy: −2.343 eV per atom, from fcc Ca (space group Fm-3m), fcc Al (space group Fm-3m), H₂ molecules, Si (space group Fd-3m) and O₂ molecules.", "Magnetism: no moments survive from a start with parallel spins.", "Band gap (PBE): 5.13 eV, direct, at Γ."]}, "run_times": {"this_calculation": ["The learned potential PET-MAD, first guess at the structure, which DFT may not use (38 atoms): 12 s on 4 vCPUs (Intel Xeon).", "PBE single point (38 atoms, 30 k-points, spin-polarised): 17 s on 4 vCPUs (AMD EPYC).", "PBE single point (38 atoms, 147 k-points): 19 s on 16 vCPUs (Intel Xeon).", "PBE relaxation (38 atoms, 30 k-points, 7 steps): 30 s on 16 vCPUs (AMD EPYC).", "PBE single point with band energies (38 atoms, 24 k-points, bands at 58 k-points): 16 s on 16 vCPUs (AMD EPYC).", "PBE single point with band energies (38 atoms, 24 k-points, bands at 4 k-points): 7 s on 4 vCPUs (AMD EPYC).", "Together these used 20 vCPU-minutes."]}}